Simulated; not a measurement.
{"material": "amorphous SiO₂/largely crystalline HfO₂ with an oxide layer of 50% Ac and 50% P", "family": "dipole layers between amorphous silica and largely crystalline hafnia", "design": {"dopant": "P", "codopant": "Ac", "share": 50}, "added_cations_1e14_per_cm2": {"Ac": 3.63, "P": 3.63}, "method": "Learned potentials made this structure. NEP89 quenched the two films, and PET-MAD relaxed them, and then, with every mass set to 25 u, melted the middle of the stack at 5000 K, held it at 3200 K for 4.5 ps, cooled it to 1400 K in 9 ps and then to 100 K, and relaxed it. r²SCAN at 500 eV (PAW, Γ point, dipole correction) then relaxed it for up to 12 steps, towards 0.12 eV/Å. Atoms tagged 0 stayed where the potentials put them, and those tagged 2 moved as one body. The undoped stacks' and crystalline oxides' values were calculated beforehand in the DFT code, with the same PAW files. A threshold shift is the vacuum step of a blank, which is the same stack with a layer of HfO₂, less this stack's. In trials with P alone, no chain of bonds joined the silica to the hafnia in 3 of 16 cells. The shift of such a cell is that of two separate faces with the oxide between them, and not of a bonded gate stack.", "check_against_measurements": "This method missed its check: for six elements, differences between mean shifts were 0.32 V off, where 0.25 was allowed and predicting no change gives 0.44. That supports a large change's direction, and not its size. The other quantities are unchecked. No measured shift was compared for Ac. No measured shift was compared for P.", "limits": "There is no silicon channel, gate metal or fixed charge, and the layer was put at the interface by hand. The potentials have no explicit long-range electrostatics. PET-MAD's energies favour large dipoles more than r²SCAN's do, so it probably exaggerates differences between layers. The slab's free faces can set its gap. The melt's height is fixed by an assumed volume for each oxide, which the added thickness mostly repeats.", "note": "This is one small glass. Its step scatters from glass to glass by 0.6 to 1.2 V, depending on the layer, so only the mean of many is a prediction. A state's shares are as the DFT code divides it among the atoms, and another division would give other shares.", "zero_of_the_shifts": "The blank only adds HfO₂ to HfO₂, which should shift nothing, yet its vacuum step lies 0.26 ± 0.05 V from that of the stack with no layer, for an unknown cause. So the zero of these shifts is unsure by about that much, and those from the blank were mostly more negative than the measured ones.", "threshold_shift_of_all_cells_V": {"mean": -0.328, "standard_error": 0.091, "cells": 127, "mean_from_the_stack_with_no_layer": -0.067}, "r2SCAN": {"vacuum_step_hafnia_less_silica_eV": -0.191, "slab_gap_eV": 4.185, "highest_filled_state_shares": {"Si": 0.0, "O": 0.96, "Hf": 0.04, "Ac": 0.0, "P": 0.0}, "lowest_empty_state_shares": {"Si": 0.2, "O": 0.69, "Hf": 0.04, "Ac": 0.06, "P": 0.01}, "threshold_shift_V": -1.317, "largest_force_left_eV_per_angstrom": 0.262, "dopants": {"Ac": {"effective_coordination_number": 4.86, "oxygen_bond_angstrom": 2.484, "share_of_its_oxygens_on_Si": 0.06, "share_of_its_oxygens_on_Hf": 0.76}, "P": {"effective_coordination_number": 3.93, "oxygen_bond_angstrom": 1.54, "share_of_its_oxygens_on_Si": 0.06, "share_of_its_oxygens_on_Hf": 0.69}}, "Si_O_Si_bridges": 46, "oxygens_on_one_Si": 4, "O_O_bonds": 0}, "structure_from_the_learned_potentials": {"cell_angstrom": [10.5, 10.5, 30.0], "elements": "Si O O O O O O Si O Si O O Si O Si Si O O O O O O O Si O Si Si Si O Si O O Si O Si O O O Si Si O O O O O O Si Si O O O O O O Si Si O O O O O Si Si O O O O Si O Si O Si O Hf Hf O Hf Hf Hf O O Hf Hf O O Hf Hf O Hf O O O O O O O Hf O Hf Hf O O O Hf O O O O O O Hf O O Hf O O O Hf O O O Hf O O O Hf O Hf O O O O O O O Hf Hf O Hf Hf O O O O O Ac P O O O O P O O O O O O O P P O Ac O O Ac O Ac", "tags": "000101010101000101100110101010011100000101101001111000110010110010111110122221212221221211212122211112212211221111111222222112211121212112212111111111111111111111111111", "positions_angstrom": [[4.192, 7.309, 6.175], [10.113, 2.678, 6.851], [5.676, 0.878, 5.053], [6.139, 3.958, 11.255], [7.445, 2.252, 6.559], [4.169, 5.471, 11.83], [2.158, 2.069, 6.33], [7.325, 7.62, 12.934], [2.629, 6.923, 5.948], [1.602, 2.245, 12.501], [1.363, 6.406, 8.276], [2.438, 6.596, 10.448], [7.486, 5.762, 8.51], [6.693, 7.176, 8.396], [5.198, 10.013, 5.872], [8.512, 0.286, 9.692], [8.448, 8.192, 6.309], [7.812, 5.426, 10.029], [8.593, 7.783, 11.952], [10.499, 6.681, 5.908], [5.989, 3.708, 5.185], [1.828, 1.978, 10.909], [0.108, 7.625, 10.356], [3.377, 1.341, 7.125], [0.193, 9.064, 12.638], [1.363, 6.176, 6.648], [10.011, 0.027, 12.295], [5.959, 2.256, 5.935], [6.439, 8.944, 12.538], [1.162, 3.162, 7.011], [6.44, 9.789, 6.893], [8.812, 4.384, 12.135], [0.99, 6.374, 9.811], [9.812, 0.163, 10.675], [8.837, 1.728, 7.156], [5.156, 6.067, 5.816], [8.263, 9.516, 8.712], [6.666, 4.734, 7.555], [5.213, 7.354, 9.013], [10.402, 4.806, 11.99], [4.788, 8.552, 5.269], [5.935, 0.998, 12.767], [4.987, 5.687, 9.425], [4.737, 2.256, 7.035], [7.21, 0.304, 10.657], [1.644, 3.34, 8.567], [6.424, 5.077, 5.961], [7.027, 10.457, 12.228], [7.908, 2.268, 17.048], [3.0, 2.166, 13.324], [0.9, 3.728, 12.666], [8.926, 6.031, 7.826], [8.643, 1.626, 8.763], [3.774, 10.405, 6.541], [4.766, 4.545, 10.548], [7.419, 4.956, 11.51], [4.245, 7.67, 7.773], [7.83, 5.786, 5.461], [4.71, 7.923, 10.471], [1.404, 4.589, 6.325], [0.118, 6.297, 12.664], [10.19, 7.695, 11.921], [8.938, 6.659, 6.316], [8.978, 0.225, 6.544], [0.501, 1.124, 12.927], [2.813, 1.052, 8.623], [0.307, 5.02, 10.418], [2.551, 2.416, 9.552], [3.851, 3.323, 10.032], [3.657, 6.99, 11.361], [6.778, 6.13, 12.468], [8.029, 9.513, 7.101], [5.81, 10.279, 15.447], [9.555, 1.588, 24.52], [4.307, 9.421, 23.419], [0.808, 7.982, 24.944], [6.056, 1.586, 24.521], [0.377, 3.055, 19.407], [9.555, 6.837, 24.519], [4.288, 9.568, 21.316], [2.557, 8.305, 23.127], [7.805, 9.424, 23.422], [2.556, 6.834, 24.516], [4.335, 4.805, 21.128], [0.803, 5.542, 24.886], [0.806, 4.171, 23.418], [9.452, 5.568, 20.835], [7.801, 5.544, 24.893], [2.637, 0.45, 20.783], [1.012, 9.665, 21.225], [7.807, 2.736, 24.946], [10.428, 6.163, 16.576], [6.056, 3.057, 23.131], [4.4, 1.509, 20.231], [7.807, 7.986, 24.947], [4.305, 7.982, 24.945], [7.804, 4.174, 23.42], [1.732, 4.709, 18.871], [7.696, 8.52, 19.215], [5.769, 0.368, 20.866], [9.771, 8.326, 18.831], [2.556, 3.054, 23.126], [4.304, 2.733, 24.945], [6.023, 8.357, 15.866], [7.801, 0.295, 24.895], [9.544, 0.335, 22.935], [7.526, 8.048, 17.26], [5.884, 9.83, 19.095], [0.808, 2.733, 24.944], [2.551, 0.33, 22.934], [2.407, 5.437, 20.733], [0.621, 6.715, 20.812], [7.14, 1.694, 19.919], [4.569, 0.852, 14.132], [5.86, 5.543, 16.366], [4.579, 8.494, 17.137], [9.5, 3.157, 15.469], [0.806, 9.421, 23.418], [9.555, 8.309, 23.131], [6.051, 0.334, 22.935], [0.803, 0.292, 24.888], [4.306, 4.172, 23.418], [2.552, 5.58, 22.933], [8.093, 6.97, 20.511], [5.83, 7.476, 19.935], [6.056, 6.834, 24.52], [6.05, 5.583, 22.933], [4.24, 8.359, 19.036], [1.851, 1.98, 19.937], [2.916, 7.25, 20.157], [4.306, 0.291, 24.89], [9.439, 4.597, 19.082], [6.057, 8.307, 23.131], [2.692, 9.74, 19.183], [9.544, 5.584, 22.934], [6.181, 5.682, 20.79], [1.095, 8.338, 19.737], [9.556, 3.058, 23.131], [2.556, 1.585, 24.518], [1.826, 5.889, 17.213], [4.306, 5.54, 24.889], [1.678, 7.808, 17.761], [7.728, 4.478, 21.321], [0.704, 4.206, 21.25], [6.356, 5.08, 18.761], [10.234, 8.625, 16.436], [3.184, 8.199, 14.175], [10.363, 2.296, 17.614], [7.532, 7.609, 14.524], [9.563, 0.562, 15.975], [3.361, 9.72, 14.11], [5.185, 5.106, 17.72], [1.96, 7.827, 14.949], [4.676, 3.685, 17.598], [4.069, 6.086, 18.106], [3.065, 7.753, 12.649], [8.507, 0.089, 12.931], [9.612, 1.604, 20.296], [2.63, 5.02, 15.686], [8.406, 0.793, 19.931], [9.354, 1.988, 16.446], [8.473, 0.01, 18.622], [4.317, 4.493, 14.46], [4.902, 2.341, 15.326], [4.507, 7.486, 14.594], [8.477, 4.91, 16.923], [7.936, 10.085, 20.925], [5.728, 1.47, 17.556]]}, "structure_after_r2SCAN": {"cell_angstrom": [10.5, 10.5, 30.0], "elements": "Si O O O O O O Si O Si O O Si O Si Si O O O O O O O Si O Si Si Si O Si O O Si O Si O O O Si Si O O O O O O Si Si O O O O O O Si Si O O O O O Si Si O O O O Si O Si O Si O Hf Hf O Hf Hf Hf O O Hf Hf O O Hf Hf O Hf O O O O O O O Hf O Hf Hf O O O Hf O O O O O O Hf O O Hf O O O Hf O O O Hf O O O Hf O Hf O O O O O O O Hf Hf O Hf Hf O O O O O Ac P O O O O P O O O O O O O P P O Ac O O Ac O Ac", "tags": "000101010101000101100110101010011100000101101001111000110010110010111110122221212221221211212122211112212211221111111222222112211121212112212111111111111111111111111111", "positions_angstrom": [[4.192, 7.309, 6.175], [10.113, 2.678, 6.851], [5.676, 0.878, 5.053], [6.077, 4.054, 11.295], [7.445, 2.252, 6.559], [4.066, 5.573, 11.799], [2.158, 2.069, 6.33], [7.281, 7.722, 12.99], [2.629, 6.923, 5.948], [1.53, 2.317, 12.46], [1.363, 6.406, 8.276], [2.387, 6.813, 10.414], [7.486, 5.762, 8.51], [6.693, 7.176, 8.396], [5.198, 10.013, 5.872], [8.494, 0.29, 9.686], [8.448, 8.192, 6.309], [7.762, 5.464, 10.039], [8.546, 7.863, 11.991], [10.499, 6.681, 5.908], [5.989, 3.708, 5.185], [1.77, 1.983, 10.879], [0.012, 7.688, 10.331], [3.377, 1.341, 7.125], [0.159, 9.142, 12.616], [1.363, 6.176, 6.648], [9.964, 0.092, 12.273], [5.959, 2.256, 5.935], [6.395, 9.03, 12.542], [1.162, 3.162, 7.011], [6.44, 9.789, 6.893], [8.767, 4.48, 12.123], [0.95, 6.467, 9.81], [9.793, 0.19, 10.654], [8.837, 1.728, 7.156], [5.156, 6.067, 5.816], [8.263, 9.516, 8.712], [6.666, 4.734, 7.555], [5.213, 7.354, 9.013], [10.354, 4.892, 11.991], [4.788, 8.552, 5.269], [5.885, 1.119, 12.611], [4.946, 5.702, 9.403], [4.737, 2.256, 7.035], [7.182, 0.297, 10.61], [1.644, 3.34, 8.567], [6.424, 5.077, 5.961], [6.974, 10.529, 12.194], [7.932, 3.141, 16.684], [2.919, 2.286, 13.264], [0.857, 3.798, 12.603], [8.926, 6.031, 7.826], [8.643, 1.626, 8.763], [3.774, 10.405, 6.541], [4.706, 4.608, 10.576], [7.361, 5.048, 11.542], [4.245, 7.67, 7.773], [7.83, 5.786, 5.461], [4.728, 7.967, 10.454], [1.404, 4.589, 6.325], [0.097, 6.382, 12.647], [10.14, 7.77, 11.916], [8.938, 6.659, 6.316], [8.978, 0.225, 6.544], [0.423, 1.211, 12.901], [2.813, 1.052, 8.623], [0.299, 5.104, 10.418], [2.543, 2.422, 9.56], [3.814, 3.36, 10.059], [3.612, 7.112, 11.35], [6.738, 6.23, 12.503], [8.029, 9.513, 7.101], [5.795, 10.563, 15.269], [9.35, 2.489, 24.405], [4.102, 10.323, 23.304], [0.603, 8.884, 24.828], [5.851, 2.488, 24.405], [0.208, 4.015, 19.169], [9.35, 7.739, 24.404], [4.117, 10.456, 21.18], [2.352, 9.206, 23.011], [7.6, 10.326, 23.307], [2.351, 7.735, 24.401], [4.114, 5.678, 21.058], [0.597, 6.443, 24.77], [0.601, 5.072, 23.302], [9.255, 6.435, 20.714], [7.596, 6.445, 24.777], [2.402, 1.379, 20.694], [0.817, 10.553, 21.144], [7.602, 3.638, 24.831], [10.279, 7.038, 16.441], [5.851, 3.958, 23.016], [4.119, 2.551, 20.555], [7.602, 8.887, 24.832], [4.1, 8.884, 24.83], [7.599, 5.075, 23.305], [1.484, 5.647, 18.722], [7.455, 9.338, 19.201], [5.537, 1.357, 20.78], [9.541, 9.269, 18.901], [2.351, 3.956, 23.01], [4.099, 3.634, 24.83], [5.918, 8.653, 15.884], [7.596, 1.196, 24.78], [9.339, 1.236, 22.82], [7.452, 8.735, 17.25], [5.623, 10.721, 19.017], [0.603, 3.634, 24.829], [2.346, 1.231, 22.819], [2.198, 6.296, 20.587], [0.449, 7.578, 20.737], [6.901, 2.561, 19.658], [4.533, 1.054, 13.99], [5.807, 6.446, 16.381], [4.475, 9.076, 17.099], [9.486, 3.988, 15.043], [0.601, 10.322, 23.303], [9.349, 9.21, 23.016], [5.846, 1.235, 22.82], [0.597, 1.193, 24.772], [4.101, 5.073, 23.302], [2.347, 6.481, 22.818], [7.853, 7.84, 20.514], [5.626, 8.264, 19.733], [5.851, 7.736, 24.404], [5.845, 6.484, 22.818], [4.032, 9.31, 18.991], [1.598, 2.846, 19.752], [2.763, 8.099, 20.022], [4.101, 1.193, 24.775], [9.202, 5.495, 18.957], [5.852, 9.209, 23.016], [2.495, 10.659, 19.099], [9.338, 6.485, 22.819], [5.969, 6.492, 20.672], [0.913, 9.201, 19.674], [9.35, 3.96, 23.016], [2.351, 2.486, 24.402], [1.692, 6.756, 16.957], [4.1, 6.442, 24.774], [1.427, 8.7, 17.7], [7.538, 5.337, 21.217], [0.485, 5.069, 21.106], [6.059, 5.693, 18.746], [9.933, 9.501, 16.512], [3.186, 8.433, 14.116], [10.313, 3.417, 17.288], [7.5, 7.763, 14.575], [9.681, 1.469, 15.798], [3.265, 9.946, 13.953], [5.04, 5.759, 17.584], [2.063, 8.035, 15.018], [4.768, 4.337, 17.076], [3.804, 6.568, 17.916], [3.002, 7.881, 12.63], [8.457, 0.176, 12.903], [9.393, 2.452, 19.907], [2.264, 5.391, 15.698], [8.162, 1.652, 19.648], [9.397, 2.919, 16.112], [8.134, 0.853, 18.324], [4.014, 4.757, 14.578], [4.848, 2.597, 15.099], [4.534, 7.791, 14.495], [8.369, 5.742, 16.659], [7.755, 10.994, 20.702], [5.919, 1.992, 17.188]]}, "run_times": ["melt and quench of 2 cells with the learned potential PET-MAD, 64 runs (168 atoms): 2,144 to 7,727 s each on 4 vCPUs (AMD EPYC, Intel Xeon).", "r²SCAN relaxation, 127 runs (168 atoms): 392 to 2,006 s each on 16 vCPUs (AMD EPYC, Intel Xeon).", "HSE06 single point, 4 runs (168 atoms): 931 to 1,715 s each on 16 vCPUs (AMD EPYC, Intel Xeon)."]}